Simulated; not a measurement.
{"material": "amorphous Si₇₀B₂₃Ca₇ oxynitride with 19% N", "nominal_atomic_percent": {"B": 8.65, "Ca": 2.63, "N": 11.85, "O": 50.52, "Si": 26.34}, "how_its_cells_were_made": "The learned potential PET-MAD-S 1.6 cooled 6 melts of about 101 atoms (starting temperature 4000 to 4500 K) at 110 to 120 K/ps, with its pressure corrected to DFT's, to 45% of their starting temperature, and then to 300 K in a few ps. VASP, in r²SCAN+rVV10 without spin, then relaxed each glass's atoms and volume at 0 K. Springs kept the hot anions from pairing. So fast a quench leaves more disorder than a real glass has, and the composition may really crystallise or unmix.", "cell": "Number 4 of 6. One cell's values scatter about the glass's.", "atoms_in_the_cell": {"B": 8, "Ca": 3, "N": 12, "O": 51, "Si": 27}, "structure": {"method": "A learned potential's quench, last relaxed in r²SCAN+rVV10 by our DFT code.", "cubic_cell_side_angstrom": 10.907, "positions_angstrom": {"B": [[4.12, 0.29, 10.78], [4.58, 5.84, 5.92], [8.3, 7.22, 4.4], [10.37, 8.16, 5.02], [4.69, 1.21, 7.35], [5.21, 10.14, 4.59], [2.1, 1.82, 10.71], [3.32, 0.51, 4.32]], "Ca": [[1.35, 3.07, 6.42], [7.85, 7.21, 8.82], [2.21, 9.51, 1.58]], "N": [[0.31, 9.22, 4.59], [8.98, 0.16, 3.62], [9.81, 3.37, 9.46], [4.41, 6.51, 4.66], [4.24, 10.41, 1.03], [5.36, 9.19, 5.64], [0.62, 3.04, 2.47], [0.03, 1.32, 4.75], [2.94, 4.92, 2.88], [2.76, 0.63, 10.17], [6.86, 0.43, 1.49], [8.99, 6.15, 3.69]], "O": [[7.62, 3.13, 8.01], [9.24, 6.93, 0.98], [2.9, 2.75, 0.47], [2.45, 7.76, 3.45], [5.07, 2.52, 7.17], [0.63, 8.41, 0.78], [6.85, 8.81, 7.87], [7.75, 10.66, 9.95], [1.76, 9.83, 8.2], [6.4, 8.66, 1.23], [9.01, 8.21, 5.07], [5.25, 0.84, 10.14], [5.62, 0.24, 7.42], [9.23, 5.75, 7.99], [7.49, 4.82, 10.12], [0.37, 5.78, 2.62], [0.12, 6.45, 10.01], [5.58, 9.75, 3.35], [8.27, 1.76, 5.81], [5.84, 6.72, 10.53], [1.02, 1.49, 8.19], [5.62, 6.55, 6.57], [9.04, 2.98, 3.65], [4.6, 0.5, 4.73], [9.13, 4.4, 1.54], [3.4, 3.52, 8.87], [4.86, 4.33, 0.08], [0.11, 6.96, 5.22], [2.43, 8.35, 6.13], [9.29, 1.71, 1.44], [6.99, 6.06, 1.85], [9.18, 10.03, 1.17], [3.92, 4.76, 6.49], [0.83, 2.18, 10.52], [9.48, 8.57, 9.95], [2.44, 5.32, 10.37], [0.75, 0.22, 2.64], [4.48, 7.02, 1.99], [6.97, 7.34, 4.32], [0.9, 4.86, 8.17], [2.22, 7.19, 8.48], [0.65, 4.54, 4.62], [5.53, 4.91, 8.54], [2.61, 1.67, 4.01], [4.18, 8.95, 8.07], [10.39, 0.21, 10.06], [2.7, 10.19, 4.16], [9.48, 1.22, 8.09], [7.37, 2.31, 10.49], [10.03, 3.48, 6.86], [3.33, 0.93, 7.4]], "Si": [[5.57, 9.51, 7.34], [8.51, 0.35, 1.98], [6.78, 0.84, 10.7], [1.08, 1.69, 3.38], [2.01, 8.78, 4.65], [10.64, 10.67, 3.91], [3.53, 6.42, 3.21], [9.77, 3.07, 2.17], [4.53, 3.91, 7.77], [2.24, 0.45, 8.53], [5.91, 5.16, 10.09], [10.41, 7.6, 0.08], [1.38, 4.53, 2.99], [3.36, 3.99, 10.47], [5.67, 7.55, 5.23], [10.62, 1.68, 9.31], [5.71, 10.07, 1.76], [9.21, 10.11, 10.43], [1.45, 5.99, 9.26], [9.21, 1.64, 4.53], [2.66, 8.56, 7.74], [8.6, 5.87, 2.01], [10.16, 4.52, 8.19], [8.11, 3.4, 9.56], [10.62, 5.83, 4.13], [8.81, 2.36, 7.2], [5.91, 7.13, 1.24]]}}, "density": {"method": "The volume that VASP's r²SCAN+rVV10 gave after the learned potential's quench.", "known_error": "It was 4% from the measured density (root mean square) in 45 oxide glasses and dense films.", "g_per_cm3": 2.49}, "thermal_conductivity": {"method": "Calculated by the harmonic theory of Allen and Feldman, in r²SCAN+rVV10 without spin, by our plane-wave PAW DFT code. That relaxed the cell's atoms again at its volume, to 0.003 eV/Å, and found its force constants by perturbation theory, at 500 eV and Γ. They were interpolated to 4×4×4 wavevectors, with the long-ranged forces of the Born charges. A mode's diffusivity sums its couplings to the others by the heat flux, and we gave that sum's delta function a Gaussian's standard deviation of 1.7 meV, which is four spacings of the lower half of the modes. The modes have Bose–Einstein statistics, and the structure is frozen at every temperature. Anharmonicity, the long free paths of sound waves, any electrons' heat and a film's interfaces are left out.", "known_error": "It usually reads low, and it failed its check on films. For about 55 bulk oxide glasses at room temperature, it gave a median 0.8 of the measured value, and 0.65 to 1.1 for eight in ten. About a quarter of those were measured as diffusivities, which we multiplied by our own heat capacities. For 19 oxide and nitride films the median was 0.8 too, but that range was 0.5 to 1.6, and it predicted the changes between one laboratory's films no better than assuming none. In–Zn and In–Ga–Zn oxides read 0.45 to 0.75, and no oxide of Hf or Zr could be checked. Other temperatures are nearly unchecked, and the cold values can be much lower still, as Si₃N₄'s was at 100 K.", "at_300_k_w_per_m_k": 0.807, "along_x_y_and_z_at_300_k_w_per_m_k": [0.852, 0.948, 0.621], "by_temperature_w_per_m_k": {"100 K": 0.365, "150 K": 0.529, "200 K": 0.649, "250 K": 0.738, "300 K": 0.807, "400 K": 0.904, "500 K": 0.966, "600 K": 1.01}}, "dielectric_response": {"method": "Perturbation theory in r²SCAN+rVV10 by our DFT code, on a shifted 2×2×2 mesh, with the ions' part from the harmonic modes at Γ. One soft mode can dominate that part in a cell.", "known_error": "These weren't themselves checked against measurements. In 356 oxide cells both constants were a median 2% above those of a method in VASP, whose static constant erred by about 25% against measured oxides. That one was 1.6 to 1.8 times too high for five of nine films with much La or Zr, and only 0.4 to 0.6 of the four highest measured constants, those of Nb₂O₅, SrTa₂O₆, LaLuO₃ and a bismuth borate.", "electronic_dielectric_constant": 2.57, "static_dielectric_constant": 5.62, "mean_born_charges_e": {"B": 2.13, "Ca": 2.46, "N": -1.95, "O": -1.68, "Si": 3.14}}, "run_times": ["r²SCAN+rVV10 relaxation, perturbation theory with a field and Allen–Feldman sums in our DFT code (101 atoms): 383 s on 16 vCPUs (AMD EPYC)."]}